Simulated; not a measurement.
{"formula": "TiAuAl", "space_group": "F-43m", "property": "lattice thermal conductivity", "of": {"temperature_K": 300}, "method": {"name": "the phonons' Boltzmann equation with three-phonon, four-phonon and isotope scattering, and wave-like tunnelling between branches, on forces from r²SCAN", "program": "The DFT code, phono3py 4.13 and FourPhonon 1.3, with our own scripts for the force constants", "known_error": "In our test of r²SCAN near 300 K on 44 crystals that are bonded in three dimensions, it lay typically 13% above single crystals' measured values and 50% above polycrystals', and one in ten was off by a factor of 2."}, "notes": ["The conductivity is a mean over directions, for the perfect lattice as it is at 0 K, whether or not that survives to this temperature.", "The force constants were fitted to the forces in 78 randomly displaced supercells, with Born charges found by perturbation theory with r²SCAN.", "The strongest bonds set the cubic forces' share, which says little of a loosely held atom.", "The carriers' medians are weighted by the heat that each mode carries, and that of the free path needn't be the product of the other two. These medians follow whichever modes still carry the heat, so more scattering can raise them.", "Branches are counted from the lowest at each wavevector.", "The phonons' mesh has 4,913 wavevectors, and a listed mode's share of the heat is that of all its equivalent wavevectors together. The modes nearest Γ also stand for the longer waves that the mesh misses, so their shares, and those of the lowest frequencies, depend on the mesh.", "Tunnelling between branches is in the conductivity, and is left out of the shares of the heat and of the medians.", "The grains' walls are taken to scatter every phonon.", "The crystal is taken as perfectly ordered, and any mixing of its elements on one kind of site, as in a solid solution, would usually lower the conductivity, and greatly if their masses differ widely.", "Wavevectors q are in the reciprocal axes of the conventional cell.", "The values leave out spin–orbit coupling.", "The remaining notes are on the crystal's structure and ground state.", "In an intermetallic compound, boride, carbide or silicide of a transition metal, the gap in r²SCAN can be too wide as well as too narrow."], "caution": "The crystal's structure or ground state is in some doubt; see the notes after the results.", "structure": {"cell": {"a": 6.068}, "sites": [["Ti", "4a", 0, 0, 0], ["Au", "4c", 0.25, 0.25, 0.25], ["Al", "4b", 0.5, 0.5, 0.5]], "relaxed_in": "r²SCAN", "starting_structure": "a calculated one from the Alexandria database"}, "values": {"conductivity_W_per_m_K": 25, "isotopically_pure_conductivity_W_per_m_K": 25, "conductivity_in_100_nm_grains_W_per_m_K": 11, "frequency_below_which_heat_is_carried_in_100_nm_grains_cm-1": {"50%": 82, "90%": 246}, "percent_of_heat_by_the_lowest_three_branches_in_100_nm_grains": 79, "lattice_thermal_diffusivity_mm2_per_s": 12, "isochoric_heat_capacity_MJ_per_m3_K": 2.03, "heat_carriers": {"median_free_path_nm": 150, "median_speed_km_per_s": 2.5, "median_lifetime_ps": 56, "percent_of_heat_capacity_that_carries_half_the_heat": 1.6}, "frequency_below_which_heat_is_carried_cm-1": {"50%": 59, "90%": 125}, "percent_of_heat_by_frequency_cm-1": {"0 to 25": 11, "25 to 50": 24, "50 to 75": 29, "75 to 100": 19, "100 to 125": 6, "125 to 150": 0, "150 to 175": 0, "175 to 200": 0, "200 to 225": 2, "225 to 250": 3, "over 250": 4}, "percent_of_heat_by_branch": {"1": 31, "2": 28, "3": 31, "4": 2, "5": 1, "6": 3, "7 to 9": 4}, "modes_that_carry_the_most_heat": [{"branch": 3, "at": "q = (3/17, 1/17, 1/17)", "equivalent_wavevectors": 24, "frequency_cm-1": 53, "speed_km_per_s": 4.6, "lifetime_ps": 100, "percent_of_heat": 4.3}, {"branch": 3, "at": "q = (1/17, 1/17, 1/17)", "equivalent_wavevectors": 8, "frequency_cm-1": 30, "speed_km_per_s": 5.2, "lifetime_ps": 170, "percent_of_heat": 4.2}, {"branch": 1, "at": "q = (1/17, 1/17, 1/17)", "equivalent_wavevectors": 8, "frequency_cm-1": 14, "speed_km_per_s": 2.6, "lifetime_ps": 590, "percent_of_heat": 3.5}, {"branch": 2, "at": "q = (1/17, 1/17, 1/17)", "equivalent_wavevectors": 8, "frequency_cm-1": 14, "speed_km_per_s": 2.6, "lifetime_ps": 590, "percent_of_heat": 3.5}, {"branch": 3, "at": "q = (2/17, 2/17, 0)", "equivalent_wavevectors": 12, "frequency_cm-1": 47, "speed_km_per_s": 4.8, "lifetime_ps": 100, "percent_of_heat": 2.4}, {"branch": 3, "at": "q = (4/17, 2/17, 0)", "equivalent_wavevectors": 24, "frequency_cm-1": 69, "speed_km_per_s": 4.1, "lifetime_ps": 68, "percent_of_heat": 2.0}, {"branch": 3, "at": "q = (2/17, 0, 0)", "equivalent_wavevectors": 6, "frequency_cm-1": 31, "speed_km_per_s": 4.7, "lifetime_ps": 140, "percent_of_heat": 2.0}, {"branch": 3, "at": "q = (3/17, 3/17, 1/17)", "equivalent_wavevectors": 24, "frequency_cm-1": 70, "speed_km_per_s": 4.2, "lifetime_ps": 63, "percent_of_heat": 2.0}], "heat_capacity_weighted_anharmonic_linewidth_percent_of_frequency": 0.53, "cubic_forces_at_classical_thermal_displacements_percent_of_harmonic": 15, "four_phonon_percent_of_heat_carrying_phonons_scattering": 4, "tunnelling_percent_of_conductivity": 1}, "ground_state": {"method": "r²SCAN", "program": "dft", "energy_above_hull_meV_per_atom": 42, "magnetic_order": "none"}, "notes_on_the_results": {"notes": ["The conductivity would be 4% higher without four-phonon scattering, and 2% lower in the relaxation-time approximation.", "Our own correction for the longest sound waves, which phono3py's mesh samples poorly, gives 9% of the conductivity.", "By the fitted force constants, the lowest optical mode at Γ is 227 cm⁻¹, with 65% of its kinetic energy on Ti and 26% on Au; and the lowest mode of the waves that double the cell, at L, is 84 cm⁻¹, moving the atoms mostly across the wavevector, with 88% of its kinetic energy on Au. A mode can be low because its atoms are heavy, so these shares needn't show which atom is held most loosely.", "A separate calculation of its harmonic spectrum, by frozen waves, found no imaginary mode at its own wavevectors.", "The remaining notes are on the crystal's structure and ground state.", "The crystal lies 42 meV per atom above another structure of this formula, one from the Materials Project in space group P6_3/mmc."]}, "run_times": {"this_property": ["Drawing of randomly displaced supercells: 1 s on 4 vCPUs (Intel Xeon).", "r²SCAN single point, 76 runs: from 15 s (18 atoms, 18 k-points) to 47 s (30 atoms, 16 k-points) on 4 vCPUs (Intel Xeon), summing to 37 min.", "r²SCAN single point, 6 runs (30 atoms): from 14 s (18 k-points) to 37 s (36 k-points) on 16 vCPUs (Intel Xeon), summing to 2.6 min.", "r²SCAN DFPT permittivity and Born charges with their ground state (3 atoms, 7×7×7 k-mesh, further k-points of its own for the field's response): 24 s on 4 vCPUs (Intel Xeon).", "phono3py and FourPhonon, phonon Boltzmann transport with three-phonon scattering and randomly sampled four-phonon processes, after a fit of force constants to given forces (3 atoms, 4,913 three-phonon q-points): 91 s on 16 vCPUs (Intel Xeon).", "Together these used 3.6 vCPU-hours."]}}